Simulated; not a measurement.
{"layers_of": "H", "formula": "H", "series": "Only the coverage changes.", "face": "η₂-CuAl(001)", "about": "Part of a network of reactions for the thermal atomic layer deposition of CuAl on itself. The slab was cut from the crystal at rev-vdW-DF2's lattice (a = 12.064, b = 4.085, c = 6.914 Å), and is 11.3 Å thick, with its lowest 70% of atoms held and Al and Cu outermost. That cell is monoclinic, with β = 124.9°. In rev-vdW-DF2 it had the lowest surface energy of 43 endings of 6 low-index faces that aren't polar, each in its smallest cell, at chemical potentials midway between those of the film's equilibria with its two neighbouring solids. In rev-vdW-DF2's tests of this slab with Cl, CO and an adatom, a finer k-mesh than the energies' moved an energy of adsorption by up to 0.02 eV (1.6%), a wider cell (where the site was the same) by 0.01 eV (1.1%), and more held layers by 0.05 eV (3.6%), where the percentages are of those energies' mean size. The film is taken to be this form of the crystal, though it may grow in another, or be amorphous.", "method": "Plane-wave PAW DFT in our DFT code. rev-vdW-DF2 made the structures and vibrations, from starts that learned potentials proposed, and r²SCAN+rVV10, optB88-vdW and RPBE are single points on those structures. optB88-vdW is close kin to rev-vdW-DF2, so their agreement shows little. RPBE has no dispersion, so it binds large fragments too weakly, to the slab and to each other. A star marks what is adsorbed. Energies are electronic, with no zero-point energy unless they say so. PET-MAD ran with D3 dispersion. The slab is Al60Cu55, with its lowest 80 atoms held, in a cell of 1.23 nm² by 27.5 Å, with a dipole correction. Its k-mesh is 2×2 shifted for structures and 3×3 shifted for energies, which are extrapolated from a Gaussian smearing of 0.2 eV. Each energy had a search for lower electronic states. rev-vdW-DF2's also tested for a magnet, and the other methods have spin only where it found one. Each layer is the lowest that was found with every copy whole and touching the slab, and with no atom of the slab over about 1.8 Å from its site. It has to repeat with the cell, so an order that doesn't fit is missed. Copies may not come within bonding distance, of about 1.25 single bonds, except by metal, Si or B atoms, or as bare P. Nothing here tests a layer against breaking up, or against a compound of the film.", "known_errors": ["Against 9 binding energies of H, O and small molecules on Ru, Rh and Ir, derived from measurements, the mean absolute error was 0.33 eV (29% of the mean size) in rev-vdW-DF2, 0.49 (43%) in r²SCAN+rVV10, 0.33 (29%) in optB88-vdW and 0.29 (25%) in RPBE. In rev-vdW-DF2, all of them were too strong. RPBE's error is mostly that of NH₃ and two alkanes, which it binds too weakly or not at all. In rev-vdW-DF2, 7 differences between them of over 0.2 eV (0.61 on average) were 25% off, and 100% had the right sign. So rev-vdW-DF2 missed our pass mark (0.2 eV and 25%, with differences under 50% off and 85% right in sign). Trends between faces are barely tested. No measured case had a halogen, a precursor or a large ligand, or was on Mo or a compound.", "Against the 7 densest layers seen in vacuum on Ru and Rh, the mean absolute error was 0.10 of a layer (17% of the mean size) in rev-vdW-DF2, 0.14 (23%) in r²SCAN+rVV10, 0.10 (17%) in optB88-vdW and 0.08 (14%) in RPBE. Ours end where one more molecule binds by under 30 kT, partly at assumed temperatures, and Cl's and Br's were 56% and 31% too dense in rev-vdW-DF2, though slow sticking may limit the measured ones. Against 2 measured falls of binding with coverage on Ru, the mean absolute error was 0.18 eV (41% of the mean size) in rev-vdW-DF2, 0.15 (34%) in r²SCAN+rVV10, 0.18 (40%) in optB88-vdW and 0.07 (16%) in RPBE. So rev-vdW-DF2 met our pass mark (20% in the layers, and 0.2 eV and 50% in the falls). No measured case was of a large ligand, or on Mo or a compound.", "For 42 random fragments and faces, a search twice as long from another seed differed by 0.010 eV a copy on average over 216 counts (4% of their mean change with coverage), and 0.24 at worst, where no atom of the slab had moved by over 0.8 Å. Where one had, it was 0.037 eV a copy on average over 69 counts (11% of their mean change with coverage), and 0.23 at worst.", "In 54 random cases with no spin in the narrower cells, VASP's r²SCAN+rVV10 gave the changes in a copy's mean energy with coverage within 0.011 eV of this program's on average (2.4% of their mean size), and 0.05 eV at worst."], "search": "At each count the learned potential PET-MAD began 64 to 112 relaxations, of ordered and random arrangements and of changes to the lowest. Another learned potential also ranked the lowest, with short anneals. DFT relaxed up to 4 of each count, and a lower one may exist.", "reaction": "½ H2(g) → H*", "how_to_read": "A further copy's energy is the mean for those added since the row before. Structures have z from the clean slab's highest atom. Only the last listed copy vibrates, with everything else still, and it needn't be a typical one.", "clean_face_in_rev-vdW-DF2": {"sides_Å": [[11.86, 0.0], [-5.73, 10.39]], "repeats_of_its_smallest_cell": 5, "work_function_eV": 4.09, "highest_atoms_Å": "Cu -0.30 7.53 -1.24; Cu -3.82 9.61 -1.24; Cu 3.22 5.45 -1.24; Cu 6.74 3.37 -1.24; Cu 10.25 1.30 -1.24; Cu 7.70 0.99 -1.13; Cu 4.18 3.06 -1.13; Cu 5.49 9.30 -1.13; Cu -2.85 7.22 -1.13; Cu 0.66 5.14 -1.13; Al -1.62 9.31 -0.19; Al 0.59 1.00 -0.19; Al 1.90 7.24 -0.19; Al 5.42 5.16 -0.19; Al 8.94 3.08 -0.19; Cu 0.84 9.46 -0.05; Cu 3.05 1.15 -0.05; Cu 4.36 7.38 -0.05; Cu 7.88 5.30 -0.05; Cu -0.47 3.23 -0.05; Al 5.52 1.32 0.00; Al 2.00 3.39 0.00; Al 3.31 9.63 0.00; Al 6.83 7.55 0.00; Al -1.51 5.47 0.00"}, "layers": [{"copies": 1, "per_nm²": 0.8, "each_further_copy_eV": {"rev-vdW-DF2": -0.21, "r²SCAN+rVV10": -0.19, "optB88-vdW": -0.26, "RPBE": -0.12, "range": "0.14 eV, 72% of their mean size (0.07 eV without RPBE)", "signs": "agree"}, "in_rev-vdW-DF2": {"copies_by_their_bonds": {"H to 1 Al": 1}, "bonds_to_the_slab_Å": {"H–Al": "1.60"}, "mean_bader_charge_e": -0.71, "work_function_eV": 4.33, "largest_move_of_a_slab_atom_Å": 0.37, "the_last_copy's_wavenumbers_cm-1": "439 440 1760", "structure_Å": "H -1.15 6.09 1.83"}}, {"copies": 5, "per_nm²": 4.1, "each_further_copy_eV": {"rev-vdW-DF2": -0.02, "r²SCAN+rVV10": -0.05, "optB88-vdW": -0.05, "RPBE": 0.08, "range": "0.13 eV, of values near zero (0.03 eV without RPBE)", "signs": "differ, but only by RPBE's"}, "mean_of_all_copies_eV": {"rev-vdW-DF2": -0.06, "r²SCAN+rVV10": -0.08, "optB88-vdW": -0.09, "RPBE": 0.04}, "in_rev-vdW-DF2": {"copies_by_their_bonds": {"H to 1 Al": 3, "H to 1 Al and 1 Cu": 2}, "bonds_to_the_slab_Å": {"H–Al": "1.59 to 1.99", "H–Cu": "1.57"}, "to_the_nearest_other_copy_Å": "2.12 to 2.77", "mean_bader_charge_e": -0.62, "work_function_eV": 4.75, "largest_move_of_a_slab_atom_Å": 0.65, "the_last_copy_is_bonded": "H to 1 Al", "the_last_copy's_wavenumbers_cm-1": "420 436 1771", "structure_Å": "H 3.53 7.90 1.14; H 1.69 8.95 1.15; H 3.77 10.40 1.86; H 1.53 6.46 1.87; H -1.22 6.10 1.81"}}, {"copies": 8, "per_nm²": 6.5, "each_further_copy_eV": {"rev-vdW-DF2": 0.04, "r²SCAN+rVV10": 0.01, "optB88-vdW": 0.03, "RPBE": 0.14, "range": "0.13 eV, of values near zero (0.03 eV without RPBE)", "signs": "too near zero to tell"}, "mean_of_all_copies_eV": {"rev-vdW-DF2": -0.02, "r²SCAN+rVV10": -0.04, "optB88-vdW": -0.05, "RPBE": 0.08}, "in_rev-vdW-DF2": {"copies_by_their_bonds": {"H to 1 Al and 1 Cu": 4, "H to 1 Al": 4}, "bonds_to_the_slab_Å": {"H–Al": "1.60 to 1.88", "H–Cu": "1.57 to 1.64"}, "to_the_nearest_other_copy_Å": "2.42 to 3.97", "mean_bader_charge_e": -0.6, "work_function_eV": 5.04, "largest_move_of_a_slab_atom_Å": 0.52, "the_last_copy_is_bonded": "H to 1 Al and 1 Cu", "the_last_copy's_wavenumbers_cm-1": "458 929 1335", "structure_Å": "H 3.16 7.25 1.15; H 3.91 10.42 1.84; H -1.14 6.10 1.84; H 2.47 1.94 1.14; H 1.82 9.27 1.13; H 2.41 4.33 1.83; H 5.90 1.95 1.76; H 0.04 2.19 1.13"}}, {"copies": 10, "per_nm²": 8.1, "each_further_copy_eV": {"rev-vdW-DF2": 0.05, "r²SCAN+rVV10": 0.01, "optB88-vdW": 0.04, "RPBE": 0.18, "range": "0.17 eV, of values near zero (0.04 eV without RPBE)", "signs": "too near zero to tell"}, "mean_of_all_copies_eV": {"rev-vdW-DF2": -0.01, "r²SCAN+rVV10": -0.03, "optB88-vdW": -0.03, "RPBE": 0.1}, "in_rev-vdW-DF2": {"copies_by_their_bonds": {"H to 1 Al": 5, "H to 1 Al and 1 Cu": 5}, "bonds_to_the_slab_Å": {"H–Al": "1.59 to 1.99", "H–Cu": "1.57 to 1.67"}, "to_the_nearest_other_copy_Å": "2.17 to 3.64", "mean_bader_charge_e": -0.6, "work_function_eV": 5.19, "largest_move_of_a_slab_atom_Å": 0.59, "the_last_copy_is_bonded": "H to 1 Al", "the_last_copy's_wavenumbers_cm-1": "417 451 1775", "structure_Å": "H 0.13 0.33 1.83; H 2.53 4.20 1.83; H 2.20 1.65 1.11; H 7.06 5.90 1.04; H 4.79 6.33 1.13; H 0.64 10.66 1.13; H 7.28 8.26 1.85; H 0.40 2.86 1.11; H 3.51 10.34 1.75; H -1.13 6.10 1.77"}}, {"copies": 13, "per_nm²": 10.6, "each_further_copy_eV": {"rev-vdW-DF2": 0.08, "r²SCAN+rVV10": 0.02, "optB88-vdW": 0.06, "RPBE": 0.21, "range": "0.19 eV, of values near zero (0.06 eV without RPBE)", "signs": "too near zero to tell"}, "mean_of_all_copies_eV": {"rev-vdW-DF2": 0.01, "r²SCAN+rVV10": -0.02, "optB88-vdW": -0.01, "RPBE": 0.12}, "in_rev-vdW-DF2": {"copies_by_their_bonds": {"H to 1 Al": 6, "H to 1 Al and 1 Cu": 5, "H to 2 Al and 1 Cu": 2}, "bonds_to_the_slab_Å": {"H–Al": "1.59 to 2.00", "H–Cu": "1.56 to 1.71"}, "to_the_nearest_other_copy_Å": "2.06 to 2.68", "mean_bader_charge_e": -0.61, "work_function_eV": 5.27, "largest_move_of_a_slab_atom_Å": 0.65, "the_last_copy_is_bonded": "H to 1 Al and 1 Cu", "the_last_copy's_wavenumbers_cm-1": "449 648 1637", "structure_Å": "H 1.86 1.04 1.13; H 2.76 4.03 1.83; H 0.53 3.11 1.15; H 7.50 6.06 1.17; H 5.26 6.47 0.97; H 3.46 7.90 1.01; H 1.48 6.47 1.77; H 7.17 8.45 1.80; H -3.31 2.48 1.87; H 3.80 10.30 1.84; H -1.24 6.08 1.83; H 9.35 4.42 0.18; H 7.42 -1.43 1.10"}}, {"copies": 15, "per_nm²": 12.2, "mean_of_all_copies_eV": {"rev-vdW-DF2": 0.0, "r²SCAN+rVV10": -0.03, "optB88-vdW": -0.02, "RPBE": 0.12}, "in_rev-vdW-DF2": {"copies_by_their_bonds": {"H to 1 Al": 7, "H to 1 Al and 1 Cu": 4, "H to 2 Al and 1 Cu": 1, "H to 2 Al and 2 Cu": 1, "H to 1 Al and 2 Cu": 1, "H to 2 Al": 1}, "bonds_to_the_slab_Å": {"H–Al": "1.58 to 2.01", "H–Cu": "1.61 to 1.84"}, "to_the_nearest_other_copy_Å": "2.48 to 2.78", "mean_bader_charge_e": -0.62, "work_function_eV": 5.4, "largest_move_of_a_slab_atom_Å": 1.49, "the_last_copy_is_bonded": "H to 1 Al and 1 Cu", "the_last_copy's_wavenumbers_cm-1": "374 928 1385", "structure_Å": "H 1.46 6.41 1.89; H 5.84 1.96 1.73; H -1.24 6.08 1.77; H 0.24 0.48 1.73; H 6.47 5.99 0.79; H -1.82 4.00 0.37; H 2.44 8.42 0.29; H 0.10 9.79 1.12; H 4.91 8.71 0.37; H 8.49 2.58 1.82; H -2.24 8.49 1.43; H 3.55 10.26 2.02; H 7.10 8.20 2.04; H 0.60 3.38 1.11; H 2.68 2.03 1.11"}}, {"copies": 18, "per_nm²": 14.6, "mean_of_all_copies_eV": {"rev-vdW-DF2": 0.0, "r²SCAN+rVV10": -0.04, "optB88-vdW": -0.03, "RPBE": 0.12}, "in_rev-vdW-DF2": {"copies_by_their_bonds": {"H to 1 Al": 8, "H to 1 Al and 1 Cu": 5, "H to 2 Al and 1 Cu": 3, "H to 1 Al and 2 Cu": 1, "H to 2 Al": 1}, "bonds_to_the_slab_Å": {"H–Al": "1.58 to 1.98", "H–Cu": "1.58 to 1.71"}, "to_the_nearest_other_copy_Å": "2.19 to 2.76", "mean_bader_charge_e": -0.63, "work_function_eV": 5.52, "largest_move_of_a_slab_atom_Å": 1.47, "the_last_copy_is_bonded": "H to 1 Al", "the_last_copy's_wavenumbers_cm-1": "462 481 1854", "structure_Å": "H 4.06 8.46 1.08; H 1.85 8.94 0.94; H 0.05 0.32 1.73; H 8.55 2.20 1.88; H -0.24 9.99 0.93; H 1.69 6.58 1.77; H 7.25 8.13 1.70; H 5.79 1.91 1.79; H -2.22 4.12 0.22; H 5.74 6.55 0.32; H 0.48 4.24 0.30; H 1.61 1.97 0.38; H 3.44 0.33 1.16; H -2.08 8.21 1.53; H 8.43 5.76 1.40; H 5.16 4.54 1.84; H -0.77 5.96 1.87; H 2.43 3.93 2.00"}}, {"copies": 20, "per_nm²": 16.2, "mean_of_all_copies_eV": {"rev-vdW-DF2": 0.01, "r²SCAN+rVV10": -0.03, "optB88-vdW": -0.01, "RPBE": 0.14}, "in_rev-vdW-DF2": {"copies_by_their_bonds": {"H to 1 Al": 7, "H to 1 Al and 1 Cu": 5, "H to 2 Al and 1 Cu": 3, "H to 1 Al and 2 Cu": 3, "H to 2 Al": 2}, "bonds_to_the_slab_Å": {"H–Al": "1.58 to 2.01", "H–Cu": "1.60 to 1.82"}, "to_the_nearest_other_copy_Å": "2.25 to 2.72", "mean_bader_charge_e": -0.62, "work_function_eV": 5.24, "largest_move_of_a_slab_atom_Å": 1.35, "the_last_copy_is_bonded": "H to 1 Al", "the_last_copy's_wavenumbers_cm-1": "454 485 1805", "structure_Å": "H 7.92 4.74 1.33; H 0.38 10.34 1.18; H 1.52 6.57 2.02; H 2.01 8.51 0.27; H 0.22 0.28 1.97; H 6.10 6.30 0.19; H 9.78 3.14 1.11; H 4.23 1.45 1.14; H 0.43 4.10 0.37; H 1.72 1.89 0.49; H 3.97 7.43 1.35; H 2.55 3.96 1.90; H -0.69 1.73 0.04; H 9.27 -0.09 1.62; H 5.14 4.16 1.67; H 7.06 2.24 1.57; H -1.38 5.71 1.98; H 0.00 6.50 -0.05; H -1.93 8.22 1.41; H 7.35 8.11 1.85"}}, {"copies": 25, "per_nm²": 20.3, "mean_of_all_copies_eV": {"rev-vdW-DF2": 0.06, "r²SCAN+rVV10": 0.02, "optB88-vdW": 0.04, "RPBE": 0.19}, "in_rev-vdW-DF2": {"copies_by_their_bonds": {"H to 1 Al": 9, "H to 1 Al and 2 Cu": 6, "H to 1 Al and 1 Cu": 5, "H to 2 Al and 1 Cu": 4, "H to 2 Al": 1}, "bonds_to_the_slab_Å": {"H–Al": "1.58 to 2.00", "H–Cu": "1.58 to 1.79"}, "to_the_nearest_other_copy_Å": "2.23 to 2.75", "copies_under_a_slab_atom": 5, "mean_bader_charge_e": -0.61, "work_function_eV": 5.25, "largest_move_of_a_slab_atom_Å": 1.69, "the_last_copy_is_bonded": "H to 1 Al and 2 Cu", "the_last_copy's_wavenumbers_cm-1": "720 1019 1361", "structure_Å": "H -0.42 10.18 0.84; H 8.52 2.53 1.90; H 5.18 4.56 2.08; H 3.12 0.08 1.24; H 1.64 8.99 1.13; H 3.88 4.41 -0.16; H 3.59 10.66 1.72; H 2.04 3.47 2.62; H 8.13 5.56 1.46; H 9.49 4.21 -0.06; H 1.47 1.97 0.37; H 5.50 6.47 0.35; H -2.23 8.20 1.62; H 10.68 1.73 0.22; H 1.69 4.67 0.18; H 2.80 6.69 -0.20; H 0.15 0.27 1.84; H 3.89 8.31 1.19; H 1.46 6.49 2.08; H -0.47 3.50 1.47; H 0.03 6.25 -0.19; H -1.07 5.97 1.96; H 7.15 8.02 1.59; H 5.97 2.05 1.88; H 4.03 2.12 0.36"}}, {"copies": 29, "per_nm²": 23.5, "mean_of_all_copies_eV": {"rev-vdW-DF2": 0.11, "r²SCAN+rVV10": 0.07, "optB88-vdW": 0.08, "RPBE": 0.24}, "in_rev-vdW-DF2": {"copies_by_their_bonds": {"H to 1 Al and 1 Cu": 12, "H to 2 Al": 6, "H to 1 Al and 2 Cu": 5, "H to 1 Al": 4, "H to 2 Al and 2 Cu": 1, "H to 2 Al and 1 Cu": 1}, "bonds_to_the_slab_Å": {"H–Al": "1.59 to 2.01", "H–Cu": "1.60 to 1.85"}, "to_the_nearest_other_copy_Å": "2.17 to 2.64", "copies_under_a_slab_atom": 6, "mean_bader_charge_e": -0.62, "work_function_eV": 4.92, "largest_move_of_a_slab_atom_Å": 1.65, "the_last_copy_is_bonded": "H to 1 Al and 1 Cu", "the_last_copy's_wavenumbers_cm-1": "543 1144 1309", "structure_Å": "H 7.55 6.40 1.19; H 6.65 4.27 0.08; H 5.32 3.54 1.73; H 3.21 4.37 1.56; H -4.68 8.87 1.48; H 8.55 4.48 1.29; H 1.66 6.43 1.85; H 0.30 6.36 -0.18; H 5.37 10.15 1.70; H 1.96 8.45 -0.22; H -0.81 8.35 0.03; H 7.39 2.39 1.78; H 2.94 10.14 1.71; H 3.47 2.41 0.37; H 5.17 1.11 1.85; H -1.48 10.50 -0.11; H -1.25 6.15 1.75; H -1.29 3.81 0.86; H 1.91 0.82 1.28; H 0.59 9.28 1.99; H 9.75 2.29 2.68; H 9.02 1.84 -0.05; H 6.63 0.49 0.04; H -2.03 9.20 2.27; H -3.15 8.42 -0.33; H 0.92 3.18 1.25; H -0.40 1.55 0.14; H 5.30 6.12 1.14; H 3.90 7.80 1.29"}}], "denser_layers": "The search stopped at our limit of 24 copies a nm². The last rows may lie past any real saturation.", "unevenness": "In rev-vdW-DF2 these counts lie above patches of a thinner and a denser layer: 13 (0.30 eV a cell). Either the copies gather into islands, or the denser layer rebuilds the face, or the cell or the search missed a lower arrangement.", "lower_structures": ["In rev-vdW-DF2, with 29 in the cell, a start in which one of the slab's atoms left its site ended 0.30 eV a cell lower, so that layer is at best metastable."], "whether_the_methods_agree_on_further_copies": {"margin_eV": 0.05, "on_each_member's_sign": {"agree": 1, "disagree": 0, "too_close_to_tell": 4}, "on_each_pair's_order": {"agree": 7, "disagree": 0, "too_close_to_tell": 3}}, "doubts": ["Some of these results are doubtful; see the notes after them."], "notes_on_the_results": {"doubts": ["With 15, 18, 20, 25, 29 in the cell, atoms of the slab move by up to 1.7 Å, which the listed structures don't show. So those energies include a lifting of atoms or a rebuilding of the face, which wasn't searched for itself. They can lie several eV a cell above the lowest, so no further copy's energy is listed between such a row and the next."]}, "run_times": ["a search for a fragment's layers with the learned potential PET-MAD (144 atoms): 3,440 s on 16 vCPUs (AMD EPYC).", "anneals by molecular dynamics, and relaxations with a learned potential, and not DFT, 10 runs (116 to 144 atoms): 89 to 146 s each on one shared H100.", "relaxations with a learned potential, and not DFT, 10 runs (116 to 144 atoms): 1 to 3 s each on one shared H100.", "rev-vdW-DF2 relaxation of a slab in our DFT code, 42 runs (115 to 144 atoms): 62 to 493 s each on 16 vCPUs (AMD EPYC, Intel Xeon).", "rev-vdW-DF2 single point on a slab in our DFT code, with a search for lower electronic states, 12 runs (115 to 144 atoms): 61 to 1,386 s each on 16 vCPUs (AMD EPYC, Intel Xeon).", "r²SCAN+rVV10 single point on a slab in our DFT code, with a search for lower electronic states, 11 runs (115 to 144 atoms): 171 to 446 s each on 16 vCPUs (AMD EPYC, Intel Xeon).", "optB88-vdW single point on a slab in our DFT code, with a search for lower electronic states, 11 runs (115 to 144 atoms): 50 to 266 s each on 16 vCPUs (AMD EPYC, Intel Xeon).", "RPBE single point on a slab in our DFT code, with a search for lower electronic states, 11 runs (115 to 144 atoms): 43 to 174 s each on 16 vCPUs (AMD EPYC, Intel Xeon).", "rev-vdW-DF2 force constants of an adsorbate by finite differences in our DFT code, 10 runs (116 to 144 atoms): 104 to 252 s each on 16 vCPUs (AMD EPYC, Intel Xeon)."]}